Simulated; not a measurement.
{"formula": "C9H10NO9Sm", "space_group": "P-1", "property": "refractive index and optical absorption", "method": {"name": "r²SCAN+rVV10 by independent particles, moved to HSE06's gap, without excitons, local fields, phonons or spin–orbit coupling", "program": "our DFT code"}, "notes": ["Local fields would lower the index and the absorption most for light polarised perpendicular to its layers. In our tests on four layered semiconductors, that index less the one within the layers was 0.2 to 0.6 too high, so a large birefringence may be half the real one, and a small one many times too small or of the wrong sign. The 4f electrons of Sm are held in the core, so every transition from or to them is missing, and the real crystal can absorb light below these onsets.", "The onsets share the error of HSE06's gap. In our tests on six semiconductors with 4f electrons in the core, HSE06's gap was narrower than the measured one, mostly an edge of absorption, by 0.35 eV on average and by up to 0.6.", "The remaining notes are on the crystal's structure and ground state.", "Sm is calculated as trivalent, with its 4f electrons held in the core, so their moment and levels are left out. Its PAW file is pslibrary's, regenerated with an added f projector that was set by agreement with VASP.", "Sm's empty 4f level may really lie below the conduction band, and narrow the gap.", "The gap in r²SCAN+rVV10 is usually too narrow, unless a real 4f level lies inside it."], "caution": "Some of these results are doubtful; see the notes after them.", "structure": {"cell": {"a": 7.288, "b": 8.484, "c": 10.357, "alpha": 106.14, "beta": 98.69, "gamma": 94.44}, "sites": [["N", "2i", 0.1715, 0.0467, 0.4143], ["H", "2i", 0.0284, 0.6382, 0.6281], ["H", "2i", 0.0284, 0.7441, 0.261], ["H", "2i", 0.0993, 0.0449, 0.3206], ["H", "2i", 0.163, 0.4989, 0.6038], ["H", "2i", 0.1646, 0.6405, 0.3608], ["H", "2i", 0.268, 0.7374, 0.2537], ["H", "2i", 0.3423, 0.3205, 0.7201], ["H", "2i", 0.3369, 0.7932, 0.5855], ["H", "2i", 0.4071, 0.4516, 0.1043], ["H", "2i", 0.3924, 0.3508, 0.2056], ["Sm", "2i", 0.2668, 0.7429, 0.9057], ["C", "2i", 0.0306, -0.002, 0.0742], ["C", "2i", 0.086, 0.4622, 0.0259], ["C", "2i", 0.1656, 0.7471, 0.3216], ["C", "2i", 0.2127, 0.2001, 0.5101], ["C", "2i", 0.2156, 0.9025, 0.4368], ["C", "2i", 0.306, 0.203, 0.6414], ["C", "2i", 0.3046, 0.9065, 0.5644], ["C", "2i", 0.3481, 0.0584, 0.6676], ["C", "2i", 0.4378, 0.0618, 0.8095], ["O", "2i", 0.0581, 0.9261, 0.8376], ["O", "2i", 0.0615, 0.3623, 0.0916], ["O", "2i", 0.1395, 0.6005, 0.6714], ["O", "2i", 0.165, 0.3257, 0.477], ["O", "2i", 0.164, 0.9199, 0.0968], ["O", "2i", 0.2398, 0.51, -0.0022], ["O", "2i", 0.452, 0.9244, 0.8327], ["O", "2i", 0.5165, 0.587, 0.8259], ["O", "2i", 0.4928, 0.2001, 0.8955]], "relaxed_in": "r²SCAN+rVV10", "starting_structure": "a measured one from the Crystallography Open Database"}, "values": {"refractive_index_at_long_wavelengths": 1.7, "electronic_permittivity": 2.89, "refractive_index_at_589_nm": 1.74, "refractive_index_at_589_nm_by_polarisation": {"at 19° from a": 1.59, "at 31° from c": 1.75, "at 12° from b": 1.87}, "birefringence_at_long_wavelengths": 0.238, "birefringence_at_589_nm": 0.282, "abbe_number": 21, "onset_of_direct_absorption_at_1_per_μm_eV": 3.75, "onset_above_band_gap_eV": 0.02, "onset_of_direct_absorption_at_10_per_μm_eV": 3.75, "direct_absorption_at_589_nm_per_μm": 0, "efficiency_of_an_ideal_solar_cell_0.5_μm_thick_by_direct_absorption_percent": 0.4}, "ground_state": {"method": "r²SCAN+rVV10", "program": "our DFT code", "energy_above_hull_meV_per_atom": 120, "magnetic_order_without_4f_moments": "none"}, "notes_on_the_results": {"notes": ["Every transition is moved up by 0.77 eV, which makes the least direct gap 3.75 eV, as in HSE06. That is also its band gap, to within 0.02 eV.", "The transition across r²SCAN+rVV10's least direct gap, at Γ, is weak: its Kane energy 2|p|²/m is 0.45 eV, as a mean over polarisations. The first transition at that point whose mean Kane energy is 1 eV or more lies 1.69 eV higher. But absorption is strong just above that gap, so the transition across the least direct gap doesn't describe the edge.", "Some polarisation reaches 1 per μm at 3.75 eV, but from 4.48 to 4.64 eV none does, and only at 5.02 eV do they all. The first polarisation lies at 29° from b and the last at 39° from a, 49° apart. In between, the strongest absorption falls back to 0.00 per μm, at 4.54 eV.", "Up to 11 eV, the mean ε₂, smoothed, has 5 peaks, of which the lowest in energy and the most prominent are 2.0 at 3.9 eV, 3.5 at 5.8 eV, 1.8 at 6.7 eV and 1.8 at 8.9 eV.", "A weaker band lies below the main absorption, and the onset at 1 per μm may be either's.", "The remaining notes are on the crystal's structure and ground state.", "Its volume ends 9% smaller than in the measured structure from which it began. The calculation leaves out thermal and zero-point expansion."], "on_the_method": {"known_error": "We have no test with 4f electrons held in the core, and in our tests on 54 other crystals with direct gaps over 1.2 eV, it missed the refractive index measured below the gap by 3% on average."}}, "run_times": {"this_property": ["Our DFT code, HSE06 single point with band energies (60 atoms, 18 k-points, bands at 7 k-points): 7.2 min on 32 vCPUs (AMD EPYC).", "Our DFT code, r²SCAN+rVV10 single point with independent-particle optics, 2 runs (60 atoms, 36 k-points): 45 s (1 k-point for the optics, 94 empty bands) and 11 min (156 empty bands) on 16 vCPUs (AMD EPYC).", "Together these used 7.0 vCPU-hours."]}}